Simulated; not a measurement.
{"formula": "ZnFeIrO6", "space_group": "P-31c", "property": "surface energy and band edges", "of": {"face": "(1 0 -1 0)", "termination": "FeO2 (out of FeIrO4), with IrO2 (out of FeIrO4) at 1.32 Å and Zn2O4 at 2.82 Å beneath it as cut"}, "method": {"name": "r²SCAN on a slab", "program": "dft", "known_error": "Magnets with a gap are untested, and on ten faces of other crystals ionisation energies were on average 0.8 eV too low in r²SCAN and 0.4 eV off in HSE06, and up to 1.7 and 1.1 too low."}, "notes": ["The slab was started in the crystal's magnetic order, and no other was tried at the face.", "The band edges given are the crystal's own.", "The surface stress is rough: in our test on one face of a metal, it went from 0.8 to 1.9 N/m with the mesh and the thickness.", "The moments are sizes, for each element's outermost atoms, however deep those lie. Each is within a sphere whose radius is about 0.4 of its atom's shortest bond, so a change in that bond at the face changes the value by that alone.", "The cut isn't flat, but goes round some atoms.", "The cut breaks 9.3 Fe–O (1.85 Å) and 9.3 Zn–O (2.10 Å) bonds per nm², for the two new faces together.", "The slab's atoms weren't shaken in DFT, so any distortion that orders the orbitals at the face may have been missed. In our tests with a U on six faces whose ions have a choice of orbitals, shaking lowered two surface energies, by 12 and 23%.", "The slab is bare and stoichiometric. A learned potential (PET-OMat) chose its cut and starting positions, from which r²SCAN relaxed it, with its middle held. A reconstruction may have been missed.", "The remaining notes are on the crystal's structure and ground state.", "The ground state's two gaps alone don't show whether spin–orbit coupling has inverted the bands.", "With spin–orbit coupling a gap in r²SCAN is usually too narrow, unless the bands are inverted, so it needn't be nearer the real one than the gap without.", "The magnetic orders were compared without spin–orbit coupling, which is strong on Ir, and can change which is lowest.", "r²SCAN can choose the wrong magnetic order, or give one to a crystal that really has none."], "caution": "Some of these results are doubtful; see the notes after them.", "values": {"surface_energy_J_per_m2": 1.21, "ionisation_energy_eV": 6.34, "electron_affinity_eV": 5.99, "work_function_eV": 6.18, "gap_at_face_eV": 0.0, "tensile_surface_stress_averaged_over_directions_N_per_m": -0.3, "outer_atoms_move_out_from_slab_middle_A": {"O": 0.0, "Fe": -0.31}, "moment_within_spheres_of_topmost_atoms_μB": {"Fe": 2.76, "Ir": 0.84}, "their_moment_within_spheres_in_the_crystal_μB": {"Fe": 2.06, "Ir": 0.77}}, "structure": {"cell": {"a": 4.947, "c": 8.722}, "sites": [["Zn", "2b", 0, 0, 0], ["Fe", "2c", "1/3", "2/3", 0.25], ["Ir", "2d", "2/3", "1/3", 0.25], ["O", "12i", -0.0141, 0.3459, 0.634]], "relaxed_in": "r²SCAN", "starting_structure": "a calculated one from the Alexandria database", "slab": {"atoms": 90, "thickness_A": 21.4, "surface_cell": {"a": 4.95, "b": 8.72, "gamma": 90.0}}}, "ground_state": {"method": "r²SCAN", "program": "dft", "energy_above_hull_meV_per_atom": 60, "magnetic_order": "antiferromagnetic"}, "notes_on_the_results": {"notes": ["The slab has no gap. That may be because its faces have states of their own, but also because its d or f electrons have filled other orbitals than in the crystal, so all its values are doubtful.", "A calculation of the band edges in HSE06 failed.", "The surface stress isn't converged with thickness: a thinner slab gives -0.7 N/m.", "In r²SCAN+U (U = 2.5 eV on Fe) the crystal has a gap of 0.27 eV. Here it's relaxed and cut without the U, which our slabs keep only for closed shells, or for magnets with a clear gap. The slab's d or f electrons may still have settled in other orbitals than the crystal's, which isn't checked directly.", "The values leave out spin–orbit coupling, which takes the crystal's gap from 0.35 to 0.22 eV, and can move both band edges. If it inverts the bands, the real face may have states that cross the gap.", "The remaining notes are on the crystal's structure and ground state.", "Without a U, the gap in r²SCAN of a compound with moments on an open d shell can be several times too narrow."]}, "run_times": {"this_property": ["The learned potential PET-OMat, first guess at the structure, which DFT may not use (18 atoms): 12 s on 4 vCPUs (AMD EPYC).", "The learned potential PET-OMat, screening and relaxations of candidate slabs, 4 runs: from 1.9 min (at most 96 atoms, 1 face) to 11 min (at most 96 atoms, 11 faces) on 16 vCPUs (AMD EPYC), summing to 23 min.", "r²SCAN single point, 18 runs (spin-polarised): from 20 s (36 atoms, 25 k-points, cell with vacuum) to 8.1 min (90 atoms, 77 k-points, cell with vacuum) on 16 vCPUs (AMD EPYC), summing to 44 min.", "r²SCAN single point (18 atoms, 144 k-points, spin-polarised): 22 s on 4 vCPUs (AMD EPYC).", "r²SCAN relaxation in a fixed cell, 10 runs (spin-polarised, cell with vacuum): from 32 s (36 atoms, 25 k-points, 6 steps) to 5.5 min (108 atoms, 10 k-points, 8 steps) on 16 vCPUs (AMD EPYC), summing to 29 min.", "HSE06 single point with band energies, 2 runs (18 atoms, 48 k-points, bands at 5 k-points, spin-polarised): 87 s to 1.7 min each on 16 vCPUs (AMD EPYC).", "PBEsol+U single point, 7 runs (18 atoms, 18 k-points, spin-polarised): 9 to 17 s each on 4 vCPUs (AMD EPYC), summing to 93 s.", "PBEsol+U search for the lowest filling of the orbitals (18 atoms, 18 k-points, spin-polarised, light settings): 39 s on 4 vCPUs (AMD EPYC).", "r²SCAN single point with band energies, 2 runs (18 atoms, bands at 1 k-point, spin-polarised): 13 s (48 k-points) and 24 s (144 k-points) on 4 vCPUs (AMD EPYC).", "r²SCAN single point with band energies, 2 runs (108 atoms, spin-polarised, cell with vacuum): 7.8 min (18 k-points, bands at 22 k-points) and 8.0 min (24 k-points, bands at 29 k-points) on 16 vCPUs (AMD EPYC).", "HSE06 single point, 3 runs (spin-polarised, cell with vacuum): from 14 min (72 atoms, 8 k-points) to 16 min (36 atoms, 25 k-points) on 16 vCPUs (AMD EPYC), summing to 45 min.", "HSE06 single point, with its SCF unconverged (54 atoms, 15 k-points, spin-polarised, cell with vacuum): 10 min on 16 vCPUs (AMD EPYC).", "HSE06 single point, unfinished (54 atoms, 15 k-points, spin-polarised, cell with vacuum): 6.7 h on 16 vCPUs (AMD EPYC).", "Together these used 152 vCPU-hours.", "These runs were for 4 cuts of its faces together."]}}